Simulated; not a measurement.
{"material": "Rh(111) on Sn-ended SrSnO₃(010) (orthorhombic perovskite structure)", "family": "metal films on oxides and halides", "design": {"metal": "Rh(111)", "substrate": "SrSnO3(010):Sn"}, "interface": "Rh(111) on Sn-ended SrSnO₃(010) (orthorhombic perovskite structure)", "metal_structure": "fcc", "model": "A clean film on a clean face, at 0 K. It is strained to a common cell with at least six of its atoms to a layer, and never to a smaller one or a multiple of that, even where the two lattices match, so it usually meets the face at many different sites. The work of adhesion is the work to part them, or twice the metal's surface energy if that is less. The contact angle follows from it by the Young–Dupré equation.", "method": "r²SCAN+rVV10 with PAW at 450 eV, in the DFT code. The learned potential PET-MAD searched for the face's reconstruction and the film's placing, and DFT relaxed the lowest that it found, with the ceramic's lower half held and the film's outer layers rigid. There is no dipole correction. Each material's crystal and surface energy, and an insulator's band edges, were calculated once beforehand, and aren't among this design's timed runs.", "check_against_measurements": {"summary": "The work of adhesion was compared with published wetting, mostly read at second hand (Harding 1970, Ogino 1973, Li 1992, Gladkikh 2015, and others). Nearly all is of liquid drops, whose works were divided by 0.78, the median ratio of the liquids' measured tensions to the calculated surface energies. On 46 pairs, changes were 0.73 J/m² off, against 0.84 for predicting none, but changes of substrate alone were no better than predicting none, and Fe, Co and Ni on silica came out about 1 J/m² too low. So the least change is supported only for a change of metal. A single contact angle, fitted to all pairs, does better, at 0.60. Pairs that reacted in the laboratory were left out, though some are allowed here, such as Ti on MgO. The angle was not scored, and the height and the barrier are unchecked. Three pairs that were found later, on Y₂O₃ and BaTiO₃, were missed by 0.4 to 0.6 J/m², and leave those figures nearly as they are. Only 16 of the listed crystals were compared, so the rest are unchecked, as are films of Sb, Bi and compounds.", "properties": {"work of adhesion": {"bar": "missed, with an error in a change of 0.73 J/m² where at most 0.45 was allowed, and 73% of signs right where 80% were needed", "least_change_taken_as_resolved": "0.8 J/m²"}}, "failed": {"a work of adhesion's change between two substrates": "an error in a change of 0.68 J/m², against a bar of 0.45 and 0.60 for predicting no change"}}, "warnings": ["This face's ending names its highest atoms, or an ionic crystal's highest cation, which needn't make up its whole outer plane."], "work_of_adhesion_J_per_m2": 2.1, "work_to_part_J_per_m2": 2.1, "work_to_part_before_sides_relax_J_per_m2": 2.69, "work_to_part_by_PET_MAD_J_per_m2": 1.62, "given_back_as_sides_relax_J_per_m2": {"film": 0.12, "ceramic": 0.47}, "contact_angle_degrees": 102, "metal_surface_energy_J_per_m2": 2.67, "ceramic_surface_energy_mean_of_both_faces_J_per_m2": 1.5, "first_layer_above_highest_ceramic_atom_angstrom": 1.83, "first_layer_to_nearest_ceramic_atom": {"Rh–Sr": {"least_angstrom": 4.35, "mean_angstrom": 4.71, "film_atoms": 15, "film_atoms_near_the_least": 8, "near_means_within_angstrom": 0.35}, "Rh–O": {"least_angstrom": 2.11, "mean_angstrom": 2.58, "film_atoms": 15, "film_atoms_near_the_least": 8, "near_means_within_angstrom": 0.35}, "Rh–Sn": {"least_angstrom": 2.55, "mean_angstrom": 2.89, "film_atoms": 15, "film_atoms_near_the_least": 10, "near_means_within_angstrom": 0.35}}, "in_the_top_angstrom_of_a_cell_of_the_bare_face": "4 O and 2 Sn", "area_angstrom2": 97.8, "film_principal_strains": [0.044, 0.0045], "angle_as_laid_between_film_shortest_in_plane_bond_and_face_shortest_repeat_degrees": 15.9, "k_mesh": [3, 2, 1], "electron_barrier_with_HSE06_edges_eV": 1.19, "ceramic_HSE06_gap_on_its_mesh_eV": 3.64, "barrier_range_over_the_middle_atoms_eV": 0.2, "barrier_definition": "The bulk's HSE06 conduction edge, lined up on the electrostatic potential at the slab's middle atoms, less the slab's r²SCAN+rVV10 Fermi level. The range is the span of those atoms' line-ups. That span is between single sites of a thin, relaxed slab, and isn't the mean's error. In 173 test designs the innermost atoms alone moved the mean by at most about 0.25 eV.", "bulk_HSE06_and_r2SCAN_edges_seconds_on_16_CPUs": 79, "crystals": ["SrSnO₃ is indexed in Pnma, with a = 5.713 Å, b = 8.066 Å, c = 5.703 Å, as DFT relaxed it. It started from the Crystallography Open Database's entry 9014162, which PET-MAD relaxed first."], "structure_relaxed_by_PET_MAD": {"cell_angstrom": [[5.703, 5.713, 0.0], [-11.406, 5.713, 0.0], [0.0, 0.0, 34.028]], "elements": ["Sr", "Sr", "Sr", "Sr", "Sr", "Sr", "O", "O", "O", "O", "O", "O", "O", "O", "O", "O", "O", "O", "Sn", "Sn", "Sn", "Sn", "Sn", "Sn", "O", "O", "O", "O", "O", "O", "Sr", "Sr", "Sr", "Sr", "Sr", "Sr", "O", "O", "O", "O", "O", "O", "O", "O", "O", "O", "O", "O", "Sn", "Sn", "Sn", "Sn", "Sn", "Sn", "O", "O", "O", "O", "O", "O", "Sr", "Sr", "Sr", "Sr", "Sr", "Sr", "O", "O", "O", "O", "O", "O", "O", "O", "O", "O", "O", "O", "Sn", "Sn", "Sn", "Sn", "Sn", "Sn", "O", "O", "O", "O", "O", "O", "Sr", "Sr", "Sr", "Sr", "Sr", "Sr", "O", "O", "O", "O", "O", "O", "O", "O", "O", "O", "O", "O", "Sn", "Sn", "Sn", "Sn", "Sn", "Sn", "O", "O", "O", "O", "O", "O", "Rh", "Rh", "Rh", "Rh", "Rh", "Rh", "Rh", "Rh", "Rh", "Rh", "Rh", "Rh", "Rh", "Rh", "Rh", "Rh", "Rh", "Rh", "Rh", "Rh", "Rh", "Rh", "Rh", "Rh", "Rh", "Rh", "Rh", "Rh", "Rh", "Rh", "Rh", "Rh", "Rh", "Rh", "Rh", "Rh", "Rh", "Rh", "Rh", "Rh", "Rh", "Rh", "Rh", "Rh", "Rh", "Rh", "Rh", "Rh", "Rh", "Rh", "Rh", "Rh", "Rh", "Rh", "Rh", "Rh", "Rh", "Rh", "Rh", "Rh"], "positions_angstrom": [[-2.762, 5.908, 5.661], [-8.466, 5.908, 5.661], [2.941, 5.908, 5.661], [-5.795, 8.764, 5.661], [-0.092, 3.051, 5.661], [-5.795, 3.051, 5.661], [-2.559, 8.476, 5.5], [-8.262, 8.476, 5.5], [-2.559, 2.762, 5.5], [-5.998, 5.619, 5.5], [5.408, 5.619, 5.5], [-0.295, 5.619, 5.5], [-4.016, 10.269, 7.308], [1.687, 4.556, 7.308], [-4.016, 4.556, 7.308], [-4.541, 7.413, 7.308], [1.162, 1.699, 7.308], [1.162, 7.413, 7.308], [-2.862, 8.585, 7.51], [2.841, 2.872, 7.51], [-2.862, 2.872, 7.51], [-5.695, 5.728, 7.51], [0.008, 0.015, 7.51], [0.008, 5.728, 7.51], [-1.671, 6.908, 7.791], [-7.375, 6.908, 7.791], [-1.671, 1.195, 7.791], [-6.886, 4.052, 7.792], [-6.886, 9.765, 7.792], [-1.183, 4.052, 7.792], [-8.532, 5.556, 9.565], [2.874, 5.556, 9.565], [-2.829, 5.556, 9.565], [-0.024, 8.412, 9.565], [-5.727, 8.412, 9.565], [-0.024, 2.699, 9.565], [-3.212, 8.65, 9.552], [2.492, 2.936, 9.552], [-3.212, 2.936, 9.552], [-5.344, 5.793, 9.552], [-11.048, 5.793, 9.552], [0.359, 5.793, 9.552], [-6.934, 4.092, 11.308], [-6.934, 9.806, 11.308], [-1.231, 4.092, 11.308], [-1.621, 6.949, 11.308], [-7.324, 6.949, 11.308], [-1.621, 1.236, 11.308], [-5.703, 5.713, 11.568], [0.0, 0.0, 11.568], [0.0, 5.713, 11.568], [-2.852, 8.57, 11.568], [2.852, 2.857, 11.568], [-2.852, 2.857, 11.568], [-4.467, 7.33, 11.854], [1.236, 1.616, 11.854], [1.236, 7.33, 11.854], [-4.088, 10.186, 11.854], [1.615, 4.473, 11.854], [-4.088, 4.473, 11.854], [-2.889, 5.872, 13.59], [-8.581, 5.864, 13.579], [2.83, 5.862, 13.578], [-5.659, 8.738, 13.584], [0.025, 3.002, 13.583], [-5.684, 3.009, 13.578], [-2.493, 8.503, 13.611], [-8.17, 8.505, 13.602], [-2.484, 2.79, 13.604], [-6.069, 5.641, 13.605], [5.344, 5.651, 13.609], [-0.38, 5.632, 13.604], [-4.072, 10.212, 15.355], [1.625, 4.475, 15.371], [-4.091, 4.48, 15.385], [-4.48, 7.347, 15.376], [1.244, 1.638, 15.367], [1.232, 7.325, 15.336], [-2.864, 8.586, 15.644], [2.867, 2.865, 15.615], [-2.854, 2.847, 15.62], [-5.706, 5.721, 15.621], [0.025, 0.011, 15.638], [-0.011, 5.712, 15.616], [-1.63, 6.966, 15.909], [-7.307, 6.971, 15.917], [-1.589, 1.251, 15.898], [-6.952, 4.118, 15.909], [-6.925, 9.829, 15.919], [-1.252, 4.103, 15.91], [-8.479, 5.627, 17.65], [2.874, 5.569, 17.554], [-2.86, 5.503, 17.59], [-0.037, 8.399, 17.569], [-5.742, 8.417, 17.626], [0.011, 2.731, 17.602], [-3.323, 8.736, 17.701], [2.532, 2.874, 17.698], [-3.283, 2.899, 17.662], [-5.353, 5.859, 17.697], [-10.921, 5.817, 17.711], [0.411, 5.76, 17.646], [-7.013, 4.192, 19.133], [-6.948, 9.911, 19.18], [-1.254, 4.087, 19.262], [-1.605, 6.992, 19.059], [-7.216, 7.068, 19.693], [-1.575, 1.294, 19.111], [-5.692, 5.621, 19.694], [-11.456, 5.771, 19.682], [-0.123, 5.738, 19.629], [-2.756, 8.538, 19.655], [2.91, 3.003, 19.704], [-2.809, 2.777, 19.664], [-4.399, 7.241, 19.992], [1.235, 1.811, 19.975], [0.975, 7.535, 19.956], [-4.065, 10.217, 20.213], [1.674, 4.726, 19.951], [-3.948, 4.487, 19.936], [-7.755, 9.967, 22.091], [-5.948, 11.882, 22.208], [-8.496, 12.644, 22.09], [-11.087, 13.445, 21.961], [-13.769, 14.192, 22.191], [-5.118, 9.298, 22.069], [-4.078, 13.689, 22.024], [-6.648, 14.593, 22.04], [-9.342, 15.508, 22.004], [-11.976, 16.086, 22.09], [-3.233, 11.087, 22.051], [-10.332, 10.67, 22.006], [-13.019, 11.575, 22.055], [-10.025, 18.148, 22.034], [-1.357, 13.018, 21.94], [-6.613, 8.82, 24.138], [-4.751, 10.771, 24.254], [-7.436, 11.542, 24.273], [-10.042, 12.283, 24.191], [-12.629, 13.038, 24.203], [-15.383, 13.83, 24.242], [-2.835, 12.639, 24.144], [-5.553, 13.489, 24.242], [-8.19, 14.269, 24.156], [-10.802, 14.964, 24.196], [-13.5, 15.759, 24.26], [-9.274, 9.549, 24.192], [-6.226, 16.129, 24.161], [-8.936, 16.921, 24.195], [-11.57, 17.629, 24.172], [-5.518, 7.75, 26.341], [-3.617, 9.655, 26.341], [-6.279, 10.417, 26.341], [-8.94, 11.178, 26.341], [-11.602, 11.94, 26.341], [-14.263, 12.702, 26.341], [-1.716, 11.559, 26.341], [-4.378, 12.321, 26.341], [-7.039, 13.083, 26.341], [-9.7, 13.845, 26.341], [-12.362, 14.606, 26.341], [-2.476, 14.226, 26.341], [-5.138, 14.987, 26.341], [-7.799, 15.749, 26.341], [-10.461, 16.511, 26.341], [-7.799, 10.036, 28.528], [-5.898, 11.94, 28.528], [-8.56, 12.702, 28.528], [-11.221, 13.464, 28.528], [-13.883, 14.226, 28.528], [-5.138, 9.274, 28.528], [-3.997, 13.845, 28.528], [-6.659, 14.606, 28.528], [-9.32, 15.368, 28.528], [-11.982, 16.13, 28.528], [-3.237, 11.178, 28.528], [-10.461, 10.798, 28.528], [-13.122, 11.559, 28.528], [-10.081, 18.034, 28.528], [-1.336, 13.083, 28.528]]}, "structure_relaxed_by_DFT": {"cell_angstrom": [[5.703, 5.713, 0.0], [-11.406, 5.713, 0.0], [0.0, 0.0, 34.028]], "elements": ["Sr", "Sr", "Sr", "Sr", "Sr", "Sr", "O", "O", "O", "O", "O", "O", "O", "O", "O", "O", "O", "O", "Sn", "Sn", "Sn", "Sn", "Sn", "Sn", "O", "O", "O", "O", "O", "O", "Sr", "Sr", "Sr", "Sr", "Sr", "Sr", "O", "O", "O", "O", "O", "O", "O", "O", "O", "O", "O", "O", "Sn", "Sn", "Sn", "Sn", "Sn", "Sn", "O", "O", "O", "O", "O", "O", "Sr", "Sr", "Sr", "Sr", "Sr", "Sr", "O", "O", "O", "O", "O", "O", "O", "O", "O", "O", "O", "O", "Sn", "Sn", "Sn", "Sn", "Sn", "Sn", "O", "O", "O", "O", "O", "O", "Sr", "Sr", "Sr", "Sr", "Sr", "Sr", "O", "O", "O", "O", "O", "O", "O", "O", "O", "O", "O", "O", "Sn", "Sn", "Sn", "Sn", "Sn", "Sn", "O", "O", "O", "O", "O", "O", "Rh", "Rh", "Rh", "Rh", "Rh", "Rh", "Rh", "Rh", "Rh", "Rh", "Rh", "Rh", "Rh", "Rh", "Rh", "Rh", "Rh", "Rh", "Rh", "Rh", "Rh", "Rh", "Rh", "Rh", "Rh", "Rh", "Rh", "Rh", "Rh", "Rh", "Rh", "Rh", "Rh", "Rh", "Rh", "Rh", "Rh", "Rh", "Rh", "Rh", "Rh", "Rh", "Rh", "Rh", "Rh", "Rh", "Rh", "Rh", "Rh", "Rh", "Rh", "Rh", "Rh", "Rh", "Rh", "Rh", "Rh", "Rh", "Rh", "Rh"], "positions_angstrom": [[-2.762, 5.908, 5.661], [-8.466, 5.908, 5.661], [2.941, 5.908, 5.661], [-5.795, 8.764, 5.661], [-0.092, 3.051, 5.661], [-5.795, 3.051, 5.661], [-2.559, 8.476, 5.5], [-8.262, 8.476, 5.5], [-2.559, 2.762, 5.5], [-5.998, 5.619, 5.5], [5.408, 5.619, 5.5], [-0.295, 5.619, 5.5], [-4.016, 10.269, 7.308], [1.687, 4.556, 7.308], [-4.016, 4.556, 7.308], [-4.541, 7.413, 7.308], [1.162, 1.699, 7.308], [1.162, 7.413, 7.308], [-2.862, 8.585, 7.51], [2.841, 2.872, 7.51], [-2.862, 2.872, 7.51], [-5.695, 5.728, 7.51], [0.008, 0.015, 7.51], [0.008, 5.728, 7.51], [-1.671, 6.908, 7.791], [-7.375, 6.908, 7.791], [-1.671, 1.195, 7.791], [-6.886, 4.052, 7.792], [-6.886, 9.765, 7.792], [-1.183, 4.052, 7.792], [-8.532, 5.556, 9.565], [2.874, 5.556, 9.565], [-2.829, 5.556, 9.565], [-0.024, 8.412, 9.565], [-5.727, 8.412, 9.565], [-0.024, 2.699, 9.565], [-3.212, 8.65, 9.552], [2.492, 2.936, 9.552], [-3.212, 2.936, 9.552], [-5.344, 5.793, 9.552], [-11.048, 5.793, 9.552], [0.359, 5.793, 9.552], [-6.934, 4.092, 11.308], [-6.934, 9.806, 11.308], [-1.231, 4.092, 11.308], [-1.621, 6.949, 11.308], [-7.324, 6.949, 11.308], [-1.621, 1.236, 11.308], [-5.703, 5.713, 11.568], [0.0, 0.0, 11.568], [0.0, 5.713, 11.568], [-2.852, 8.57, 11.568], [2.852, 2.857, 11.568], [-2.852, 2.857, 11.568], [-4.467, 7.33, 11.854], [1.236, 1.616, 11.854], [1.236, 7.33, 11.854], [-4.088, 10.186, 11.854], [1.615, 4.473, 11.854], [-4.088, 4.473, 11.854], [-2.889, 5.874, 13.586], [-8.58, 5.861, 13.574], [2.834, 5.859, 13.574], [-5.659, 8.734, 13.58], [0.021, 2.995, 13.579], [-5.689, 3.006, 13.577], [-2.493, 8.505, 13.6], [-8.165, 8.502, 13.592], [-2.482, 2.785, 13.592], [-6.072, 5.647, 13.593], [5.341, 5.651, 13.597], [-0.385, 5.633, 13.592], [-4.087, 10.199, 15.314], [1.612, 4.46, 15.337], [-4.104, 4.467, 15.346], [-4.468, 7.335, 15.348], [1.252, 1.626, 15.333], [1.242, 7.31, 15.312], [-2.866, 8.59, 15.631], [2.867, 2.861, 15.598], [-2.856, 2.845, 15.602], [-5.708, 5.721, 15.605], [0.025, 0.008, 15.623], [-0.015, 5.71, 15.598], [-1.625, 6.97, 15.883], [-7.303, 6.972, 15.901], [-1.586, 1.253, 15.868], [-6.956, 4.121, 15.881], [-6.933, 9.829, 15.897], [-1.262, 4.107, 15.886], [-8.486, 5.646, 17.66], [2.862, 5.568, 17.524], [-2.863, 5.504, 17.573], [-0.033, 8.404, 17.545], [-5.737, 8.421, 17.628], [0.014, 2.74, 17.584], [-3.324, 8.748, 17.659], [2.525, 2.869, 17.654], [-3.286, 2.908, 17.619], [-5.345, 5.851, 17.651], [-10.922, 5.811, 17.666], [0.405, 5.74, 17.61], [-7.007, 4.194, 19.086], [-6.973, 9.924, 19.131], [-1.239, 4.07, 19.267], [-1.599, 6.994, 18.996], [-7.213, 7.075, 19.654], [-1.583, 1.299, 19.037], [-5.685, 5.616, 19.657], [-11.474, 5.782, 19.642], [-0.132, 5.745, 19.604], [-2.749, 8.536, 19.623], [2.902, 3.008, 19.667], [-2.811, 2.766, 19.627], [-4.408, 7.252, 19.924], [1.242, 1.802, 19.909], [0.986, 7.526, 19.913], [-4.091, 10.203, 20.172], [1.662, 4.723, 19.902], [-3.931, 4.49, 19.872], [-7.732, 9.987, 22.033], [-5.937, 11.879, 22.162], [-8.495, 12.644, 22.03], [-11.1, 13.422, 21.926], [-13.769, 14.188, 22.158], [-5.1, 9.284, 21.996], [-4.061, 13.684, 21.96], [-6.637, 14.583, 21.985], [-9.351, 15.494, 21.937], [-11.975, 16.086, 22.048], [-3.233, 11.098, 21.977], [-10.336, 10.686, 21.946], [-13.048, 11.558, 22.02], [-10.007, 18.13, 21.962], [-1.355, 13.022, 21.895], [-6.62, 8.825, 24.097], [-4.732, 10.751, 24.19], [-7.441, 11.534, 24.218], [-10.056, 12.28, 24.133], [-12.634, 13.025, 24.153], [-15.398, 13.834, 24.178], [-2.836, 12.653, 24.091], [-5.547, 13.483, 24.176], [-8.176, 14.238, 24.112], [-10.797, 14.965, 24.139], [-13.506, 15.77, 24.196], [-9.28, 9.564, 24.135], [-6.231, 16.116, 24.12], [-8.938, 16.914, 24.126], [-11.568, 17.631, 24.121], [-5.517, 7.746, 26.267], [-3.616, 9.65, 26.267], [-6.277, 10.412, 26.267], [-8.939, 11.174, 26.267], [-11.6, 11.936, 26.267], [-14.262, 12.697, 26.267], [-1.715, 11.555, 26.267], [-4.376, 12.316, 26.267], [-7.038, 13.078, 26.267], [-9.699, 13.84, 26.267], [-12.361, 14.602, 26.267], [-2.475, 14.221, 26.267], [-5.136, 14.983, 26.267], [-7.798, 15.744, 26.267], [-10.46, 16.506, 26.267], [-7.798, 10.031, 28.455], [-5.897, 11.936, 28.455], [-8.558, 12.697, 28.455], [-11.22, 13.459, 28.455], [-13.881, 14.221, 28.455], [-5.136, 9.269, 28.455], [-3.996, 13.84, 28.455], [-6.657, 14.602, 28.455], [-9.319, 15.364, 28.455], [-11.98, 16.125, 28.455], [-3.235, 11.174, 28.455], [-10.46, 10.793, 28.455], [-13.121, 11.555, 28.455], [-10.079, 18.03, 28.455], [-1.334, 13.078, 28.455]]}, "notes_on_the_results": {"warnings": ["The ceramic's top, from which the height is taken, is at its highest O, and 0.30 Å above the bare face's. Of the atoms in its outer 1 Å, 2 of 12 O have risen by 0.23 to 0.30 Å and 5 of 12 O have sunk by 0.16 to 0.43 Å. The rest have kept their heights within 0.1 Å."]}, "run_times": ["search of a film's placings with PET-MAD (180 atoms): 181 s on 16 vCPUs (AMD EPYC).", "r²SCAN+rVV10 relaxation of a slab, 5 runs (60 to 180 atoms): 88 to 796 s each on 16 vCPUs (AMD EPYC, Intel Xeon).", "r²SCAN+rVV10 levels of a slab (180 atoms): 349 s on 16 vCPUs (Intel Xeon)."]}